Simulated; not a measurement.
{"formula": "RbNaTcF6", "space_group": "P-31c", "property": "relaxed structure and formation energy", "method": {"name": "r²SCAN", "program": "dft", "known_error": "On oxides and halides in our tests, it missed measured formation enthalpies by 0.07 eV per atom and volumes by 1% on average. Its competing phases and elements may have used any of our builds. Put on one zero, their energies agreed within 0.13 meV per atom in nine of ten, but about one magnetic run in fifty ended in another state."}, "notes": ["A learned potential took the relaxation's first steps, and DFT finished it. No distortion of lower symmetry was looked for, except any that an order of spins or orbitals brings, so the crystal may be unstable against one.", "The hull is built from a list of measured and predicted phases of these elements, in the same method. Most of those were relaxed by a learned potential and then loosely by DFT, which in a few left the potential's cell as it was.", "In our tests the cohesive energies of 22 transition metals missed by 0.4 eV per atom on average, and a compound carries its elements' errors in proportion.", "The density takes Tc's mass number as 98.", "The formation energy is relative to bcc Rb, bcc Na, hcp Tc and F₂ molecules.", "Our list of phases has no other structure of this formula, so none was compared.", "Technetium has no stable isotope, so this crystal is radioactive.", "r²SCAN can choose the wrong magnetic order, or give one to a crystal that really has none."], "caution": "Some of these results are doubtful; see the notes after them.", "values": {"formation_energy_eV_per_atom": -2.811, "energy_above_hull_meV_per_atom": 24, "cohesive_energy_eV_per_atom": 4.3, "band_gap_eV": 2.89, "gap_is_direct": false, "least_direct_gap_eV": 4.27, "density_g_per_cm3": 3.2, "volume_Å3_per_atom": 18.45, "magnetic_order": "ferromagnetic", "kind_of_order_is_decided_in_this_method": false, "net_moment_μB_per_formula_unit": 3.0, "dimensions_of_bonding": 3, "is_polar": false, "nearest_neighbours_Å": {"Tc–F": 1.94, "Na–F": 2.3, "Rb–F": 2.81}, "neighbours": {"Rb": "6 F at 2.81 Å [RbF₆ octahedron, angles 82 to 98°]", "Na": "6 F at 2.30 Å [NaF₆ octahedron, angles 70 to 99°]", "Tc": "6 F at 1.94 Å [TcF₆ octahedron]", "F": "1 Tc at 1.94 Å, 1 Na at 2.30 Å and 1 Rb at 2.81 Å"}, "shortest_distances_of_other_pairs_Å": {"Na–Tc": 3.3}, "lowest_mixture_of_other_formulas": [{"formula": "Na2TcF6", "space_group": "P4_2/mnm", "share_of_atoms": 0.5, "formation_energy_eV_per_atom": -2.798, "structure_is_from": "OQMD"}, {"formula": "Rb2TcF6", "space_group": "P-3m1", "share_of_atoms": 0.5, "formation_energy_eV_per_atom": -2.873}], "energy_above_that_mixture_meV_per_atom": 24}, "structure": {"cell": {"a": 5.723, "c": 11.708}, "sites": [["Rb", "2b", 0, 0, 0], ["Na", "2c", "1/3", "2/3", 0.25], ["Tc", "2d", "2/3", "1/3", 0.25], ["F", "12i", 0.0462, 0.3934, 0.6562]], "relaxed_in": "r²SCAN", "before_relaxation": {"source": "a calculated one from the Alexandria database", "space_group": "P-31c", "cell": {"a": 5.854, "c": 11.648}, "sites": [["Rb", "2b", 0, 0, 0], ["Na", "2c", "1/3", "2/3", 0.25], ["Tc", "2d", "2/3", "1/3", 0.25], ["F", "12i", 0.0479, 0.3959, 0.6546]]}}, "notes_on_the_results": {"notes": ["The lowest orders that were compared lie within 1 meV per magnetic atom of each other, so in this method the crystal would order only below about 10 K, if at all, unless other pairs of spins couple more strongly.", "Through its 6 F, Na shares edges with 3 Tc. Through its 6 F, Tc shares edges with 3 Na. That count leaves out Rb.", "The magnetic order is undecided, since the lowest states are too close to rank with confidence.", "The band gap runs from the top of the valence bands at M in the majority spin to the bottom of the conduction bands at Γ in the other. The least direct gap within one spin lies at M.", "Without a U, the gap in r²SCAN of a compound with moments on an open d shell can be several times too narrow."]}, "run_times": {"relaxation_and_ground_state": ["The learned potential PET-MAD, first guess at the structure, which DFT may not use (18 atoms): 14 s on 4 vCPUs (AMD EPYC).", "r²SCAN single point, 4 runs (18 atoms, 32 k-points): from 8 s (spin-polarised) to 13 s (spin-polarised, light settings) on 4 vCPUs (AMD EPYC), summing to 39 s.", "r²SCAN single point, 6 runs (spin-polarised): from 5 s (36 atoms, 16 k-points, light settings) to 14 s (18 atoms, 150 k-points) on 16 vCPUs (AMD EPYC), summing to 60 s.", "r²SCAN relaxation (18 atoms, 32 k-points, spin-polarised, 5 steps): 9 s on 16 vCPUs (AMD EPYC).", "r²SCAN single point with band energies, 2 runs (18 atoms, 150 k-points, spin-polarised): 12 s (bands at 22 k-points) and 13 s (bands at 40 k-points) on 16 vCPUs (AMD EPYC).", "Together these used 29 vCPU-minutes."]}}